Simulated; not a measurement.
{"formula": "Sr2MgN2", "space_group": "Ibam", "property": "surface energy and band edges", "of": {"face": "(0 1 0)", "termination": "Sr, with N at 0.48 Å beneath it as cut"}, "method": {"name": "r²SCAN on a slab, with HSE06 for the band edges that are marked so", "program": "our DFT code", "known_error": "In our tests on ten faces, ionisation energies were on average 0.4 eV off in HSE06 and 0.8 in r²SCAN, and up to 1.1 and 1.7 too low (MgO), and seven faces' affinities 0.3 and 0.4 eV off on average, and up to 0.9 and 1.2; the surface energy is untested."}, "notes": ["The band edges are the crystal's own, and leave out the face's states in the gap.", "The cut breaks 12.0 Sr–N (2.56 Å) bonds per nm², for the two new faces together.", "The slab is bare and stoichiometric. A learned potential (PET-OMat) chose its cut and starting positions, from which r²SCAN relaxed it, with its middle held. A reconstruction may have been missed.", "The remaining notes are on the crystal's structure and ground state.", "The gap in r²SCAN is typically 20 to 30% too narrow, by our tests."], "caution": "Some of these results are doubtful; see the notes after them.", "structure": {"cell": {"a": 6.058, "b": 10.223, "c": 5.507}, "sites": [["Sr", "8j", 0.1418, 0.35, 0], ["Mg", "4a", 0, 0, 0.25], ["N", "8j", 0.2138, 0.1029, 0]], "relaxed_in": "r²SCAN", "starting_structure": "a calculated one from the Alexandria database", "slab": {"atoms": 40, "thickness_A": 20.4, "surface_cell": {"a": 5.51, "b": 6.06, "gamma": 90.0}}}, "values": {"surface_energy_J_per_m2": 0.92, "ionisation_energy_eV": 2.16, "electron_affinity_eV": 0.76, "ionisation_energy_hse06_eV": 2.44, "electron_affinity_hse06_eV": 0.41, "gap_at_face_eV": 0.87, "empty_surface_states_below_conduction_bottom_eV": 0.52, "tensile_surface_stress_averaged_over_directions_N_per_m": 1.7, "outer_atoms_move_out_from_slab_middle_A": {"Sr": -0.04}}, "ground_state": {"method": "r²SCAN", "program": "our DFT code", "energy_above_hull_meV_per_atom": 70, "magnetic_order": "none"}, "repeats": [{"of": "a slab", "report": ["VASP repeated this slab, with its atoms where our DFT code left them. Its figures, with our DFT code's in brackets, are: surface energy 0.91 J/m² (0.92 J/m²); surface stress 1.7 N/m (1.7 N/m); ionisation energy 2.16 eV (2.16 eV); electron affinity 0.76 eV (0.76 eV); ionisation energy in HSE06 2.44 eV (2.44 eV); electron affinity in HSE06 0.41 eV (0.41 eV).", "Its runs were for 2 slabs together."]}], "notes_on_the_results": {"notes": ["Those differ slightly, which adds to the error of any difference between the runs, and can by itself fail a check.", "Relaxed in a learned potential, the crystal itself gains a little by distorting, which may have lowered this surface energy by up to 0.08 J/m².", "The lowest of the face's empty states lies only 1.29 eV under the vacuum level, and so may reach well outside the face."]}, "run_times": {"this_property": ["The learned potential PET-OMat, first guess at the structure, which DFT may not use (10 atoms): 8 s on 4 vCPUs (AMD EPYC).", "The learned potential PET-OMat, screening and relaxations of candidate slabs, 3 runs (at most 128 atoms): from 66 s (1 face) to 5.2 min (14 faces) on 16 vCPUs (Intel Xeon), summing to 7.5 min.", "Our DFT code, r²SCAN relaxation in a fixed cell, 6 runs (cell with vacuum): from 7 s (30 atoms, 9 k-points, 4 steps) to 86 s (30 atoms, 36 k-points, 4 steps) on 16 vCPUs, summing to 3.7 min.", "Our DFT code, r²SCAN single point (30 atoms, 81 k-points, cell with vacuum): 36 s on 16 vCPUs (AMD EPYC).", "Our DFT code, r²SCAN single point, 6 runs: from 9 s (30 atoms, 9 k-points, cell with vacuum) to 37 s (50 atoms, 25 k-points, cell with vacuum) on 16 vCPUs, summing to 2.2 min.", "Our DFT code, r²SCAN single point, 3 runs: from 11 s (10 atoms, 210 k-points) to 26 s (30 atoms, 9 k-points, cell with vacuum) on 4 vCPUs, summing to 51 s.", "Our DFT code, r²SCAN single point with band energies, 2 runs (cell with vacuum): 26 s (40 atoms, 30 k-points, bands at 22 k-points) and 48 s (50 atoms, 25 k-points, bands at 20 k-points) on 16 vCPUs (AMD EPYC).", "Our DFT code, r²SCAN single point with band energies, 2 runs (10 atoms, bands at 1 k-point): 10 s (48 k-points) and 13 s (5×5×5 k-mesh) on 4 vCPUs (Intel Xeon).", "Our DFT code, HSE06 single point with band energies (10 atoms, 5×5×5 k-mesh, bands at 1 k-point): 9 s on 16 vCPUs (AMD EPYC).", "Our DFT code, HSE06 single point, 2 runs (30 atoms, 9 k-points, cell with vacuum): 19 to 35 s each on 16 vCPUs (AMD EPYC).", "Together these used 4.5 vCPU-hours.", "These runs were for 3 cuts of its faces together."]}}